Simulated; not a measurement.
{"formula": "KTbS2", "space_group": "R-3m", "property": "point defect", "of": {"defect": "Ba on K's site"}, "method": {"name": "r²SCAN+rVV10 supercell at one k-point, searched from several starting structures in PBEsol, corrected for its size, and set against HSE06's band edges", "program": "VASP 6.6.1, with our DFT code for the band edges and the permittivity, and pydefect 0.10.1 for the correction"}, "notes": ["Charges from +1 to −1 were calculated, in a supercell of 48 atoms whose images lie 11.1 Å apart. There, at one mean-value k-point, away from Γ, VASP relaxed nine defect structures with PBEsol, and then, with r²SCAN+rVV10, the best at each charge that the defect held. A relaxation stops, often at its first step in the second functional, once it is predicted to gain under 4 meV more in the first or 8 meV in the second, and that gain is counted. One that runs out of steps may have up to 50 meV left. The size correction (after Kumagai and Oba) uses a static permittivity of 7.0 to 13.4 by axis.", "The remaining notes are on the crystal's structure and ground state.", "Tb is calculated as trivalent, with its 4f electrons held in the core, so their moment and levels are left out. Its PAW file is pslibrary's, regenerated with an added f projector that was set by agreement with VASP.", "The gap in r²SCAN+rVV10 is usually too narrow, but the 4f levels that are left out, above all Pr's and Tb's, can really lie inside a wide gap, and make the real one narrower still."], "caution": "Some of these results are doubtful; see the notes after them.", "structure": {"cell": {"a": 4.037, "c": 21.801}, "sites": [["K", "3a", 0, 0, 0], ["Tb", "3b", 0, 0, 0.5], ["S", "6c", 0, 0, 0.2351]], "relaxed_in": "r²SCAN+rVV10", "starting_structure": "a measured one from the Crystallography Open Database"}, "values": {"host_band_gap_eV": 3.2, "stable_charges": [1, 0], "transition_levels": [{"charges": "+1/0", "above_valence_band_eV": 3.13, "below_conduction_band_eV": 0.06, "kind": "shallow donor"}], "formation_energy_with_fermi_level_at_valence_band_top_eV": {"+1": -2.6, "0": 0.54}, "formation_energy_with_fermi_level_in_mid_gap_eV": -1.0, "growth_for_these_energies": {"favours_the_defect": "most", "chemical_potentials_from_elements_at_0_K_eV": {"Ba": -1.62, "K": -0.84}, "in_equilibrium_with": ["solid BaS from the Materials Project", "solid TbS from the Materials Project"]}}, "ground_state": {"method": "r²SCAN+rVV10", "program": "our DFT code", "energy_above_hull_meV_per_atom": 0, "magnetic_order_without_4f_moments": "none"}, "notes_on_the_results": {"notes": ["Aligned by the mean electrostatic potential, HSE06's valence-band top lies 0.36 eV below r²SCAN+rVV10's, and its conduction-band bottom 0.22 eV above r²SCAN+rVV10's, whose gap is 2.62 eV with the supercell's settings. The 4f electrons of Tb are held in the core, so any band edge, level or trapping that they would bring is left out. Unless it is said below, a deep level stays put while those edges move, so its depth changes by that edge's shift.", "The level (+1/0) is shallow: no deeper state of its electron was found by a search that began in PBEsol, and a hydrogen-like model with a calculated band mass of 0.53 free-electron masses binds it by roughly 0.062 eV.", "At a charge of +1, it has 6 S at 3.15 Å, where K had 6 S at 3.17 Å.", "At a charge of −1 the extra electrons spread widely from each of the search's usual starting structures that settled in PBEsol, whose conduction band lies too low. So three distorted starting structures were relaxed again at a k-point where that band lies 0.37 eV higher. None gave a settled structure with those electrons localised in the gap. A DX centre isn't ruled out.", "With the Fermi level less than 2.60 eV above the valence-band top its energy is below zero, so it would form until it had pushed the Fermi level back.", "Only the nearest neighbours are listed, so longer bonds may be left out. HSE06 often makes so wide a gap too narrow, by a few tenths of an eV or, in the widest, by over 2 eV, so levels may lie further from one edge or both than is given, and one just inside the true gap may be missed. The edges' error also passes into the formation energies of charged states, and of those with a shallow or localised carrier."], "on_the_method": {"known_error": "Twenty donors' levels were 0.15 eV from measured ones on average, but the seven deeper than 0.1 eV were 0.4 off and the worst 1.4; formation energies were 0.5 eV off for Schottky and Frenkel pairs, nearly all in halides, and a like calculation of neutral oxygen vacancies was 0.8 eV off."}}, "run_times": {"this_property": ["Our DFT code, r²SCAN single point, 2 runs (4 atoms): 6 s (108 k-points) and 8 s (400 k-points) on 4 vCPUs (AMD EPYC).", "Our DFT code, r²SCAN single point with band energies, 3 runs (4 atoms): from 5 s (108 k-points, bands at 8 k-points) to 7 s (196 k-points, bands at 4 k-points) on 4 vCPUs (AMD EPYC), summing to 19 s.", "Our DFT code, HSE06 single point (4 atoms, 108 k-points): 12 s on 16 vCPUs (AMD EPYC).", "Our DFT code, r²SCAN DFPT Γ-point phonons, permittivity and Born charges with their ground state (4 atoms, 108 k-points, 256-point k-mesh for the field's response in a reduced basis, 400-point k-mesh for the sum of the electric susceptibility): 2.7 min on 4 vCPUs (AMD EPYC).", "pydefect, finite-size charge corrections, 8 runs: 2 to 3 s each on 4 vCPUs (AMD EPYC), summing to 21 s.", "Its runs, timed or not, include those on the perfect crystal, and any on an element, but not those behind its hull of competing phases."]}}